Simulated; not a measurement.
{"property": "capture of carriers at a defect's level", "host": "monoclinic HfO₂", "formula": "HfO2", "space_group": "P2_1/c", "defect": "N on a site of O next to an interstitial Li", "symbol": "N_O–Li_i", "level": "(+1/0)", "lies_on": "site 2 of O's 2 kinds (3 Hf at a mean 2.08 Å in the crystal)", "method": "Every value is calculated by DFT, and not measured, in our plane-wave PAW DFT code. Each is under its method's name: the screened hybrid HSE06; DD-r²SCAN, which is r²SCAN with a share of 1/ε∞ = 0.22 of unscreened exact exchange; the middle-range hybrid HISS; or plain r²SCAN, whose gap is too narrow. The cell has 144 sites, on r²SCAN's lattice, with one mean-value k-point and smooth cutoffs centred on 510 eV (HSE06 and HISS) and 540 eV (DD-r²SCAN and r²SCAN). Each charge's start came from a search of many sites, shapes and spins in r²SCAN and HSE06, on an earlier build. HSE06 relaxed those starts. To find two states that a downhill path joins, one charge's structure is then given the other charge and relaxed. Each method relaxed both states at those spins, and followed each along the line through the minima, with closed shells kept unpolarised. Lower electronic states were searched for at both minima's structures, and not at the other points. The points take a looser SCF tolerance than the default, which moved a test's energy by under 0.2 meV. Where the carrier leaves its orbital on the defect, the difference of the two curves is extended as a straight line. Levels have Kumagai and Oba's correction (Phys. Rev. B 89, 195205), and count from that method's own band edges. The ions beyond the cell are added, as a second vibration that a point charge displaces, to the relaxation energies, Huang–Rhys factors, light, barriers and cross-sections. Cross-sections follow Alkauskas, Yan and Van de Walle (Phys. Rev. B 90, 075202), on each method's anharmonic curves. All take HSE06's electron–phonon coupling with the bands within 26 meV of the edge, uncorrected for the cell's charge, and a point charge's Sommerfeld factor at HSE06's harmonic mean mass. That analysis is by our own code. There is no spin–orbit coupling, dispersion term, vibrational entropy or narrowing of the gap by vibrations.", "lab_check": {"result": "This kind missed most of the marks that were set before it was compared with measurements. Only its levels passed. The figures are HSE06's, mostly for Si, Ge and GaN, and no gate oxide or silicon nitride was checked.", "levels": "Passed in HSE06 and DD-r²SCAN, and missed in the other two. 55 of 57 were found, and missed by 0.13 eV on average (10% of the gap), and by up to 0.67. DD-r²SCAN's missed by 0.13, HISS's by 0.18 and r²SCAN's by 0.28. Differences within a host missed by 0.14 eV, which is 90% of their mean size, though those over 0.2 eV had the right sign in 93% of pairs. The only three in oxides (Ga₂O₃ and ZnO) were all about 0.4 eV too shallow (34 to 71% of their depth). HSE06's gaps of GaN and AlN are 8% too narrow, and the other hybrids' 5 to 16% too wide. Oxides' gaps may be further off.", "relaxation_energies": "Missed. 20 were too large by 0.17 eV on average (53% of the measured mean), as an offset and not a factor, and the other hybrids' were larger still. In GaN about 0.07 eV of that comes from how the measured ones are defined. Changes within a host were good to 28%, and those over 0.1 eV had the right sign in 96% of pairs. Ten phonon energies were 37% too low, largely as they leave out the ions beyond the cell.", "light": "Missed. All 16 energies were too low, by 0.45 eV on average (17%; DD-r²SCAN's missed by 12% and HISS's by 11%) and by up to 1.3 in ZnO, though changes over 0.2 eV within a host all had the right sign. Ten widths in GaN were within 11% on average, but their order was unreliable.", "cross_sections": "Missed badly. 30 of 44 got a value. The 16 that release under three times their relaxation energy were off by a median factor of 10, and by up to 10⁵. The other 14 were off by a median factor of about 6,000, and by up to 10¹⁰ or more, nearly all too low, as were all 7 at attractive centres.", "barriers": "Missed. The cross-sections' own had a value for only 11, which missed by 0.02 eV on average, or as much as their size. Of the 16 classical barriers on the curves, 8 were under 0.1 eV, and the rest were 0.12 to 2.3 eV. So a high barrier or a small cross-section here doesn't show that the real capture is slow."}, "known_error": "A random sample, of 69 levels of 25 defects, was repeated in HSE06 in a cell about twice as large, at one k-point. In gaps over 2 eV the levels moved by 0.3% of the gap on average, the relaxation energies by 1.5% of their mean and the barriers by 5% of theirs. In narrower gaps those were 1.3%, 7% and 27%, the last mostly in a few cases. Cross-sections typically moved under twofold, but at worst by over 10⁵ (in Ge). By the later, fuller set of those repeats, about one in nine distances between the minima, and one in seven Huang–Rhys factors, moved by 10% or more. Searching 26 crossings in all coordinates changed their barriers by about 20% of their mean, and lowered 5 by over 0.1 eV. In a small cell, VASP's HSE06 repeated 172 sums of the two relaxation energies to 0.3% of their mean in the wider gaps, and to 0.5% in the narrower. In one more it ended in another electronic state, and was 55% higher. A barrier that rests on an extended curve is rough. Searching 61 defects again, with three times the random moves, found a lower state at 7 of their 183 stable charges (4%).", "definitions": "Q is the mass-weighted distance along the straight line from the higher charge's minimum (x = 0) to the lower's (x = 1). A charge's relaxation energy is its energy at the other's structure above its own minimum. Its phonon energy is from the cell's curvature along Q about that minimum, and its Huang–Rhys factor counts the phonons in its relaxation. A barrier on the curves is the least classical energy at which the two states meet, with the carrier at its band's edge. Tunnelling or a crossing off the line can make a real activation energy far lower, and a repulsive centre's field adds to it. Marcus's is (released − λ)²/4λ, for the mean relaxation energy λ, where the two are within twofold. A capture is inverted if it releases more than the final charge's relaxation energy. Light's energies are vertical ones, between the level and that band's edge. They're given where they lie in the gap and both charges keep the carrier on the defect, and don't show that it glows. A width is at half height, for a Gaussian. It takes one vibration along the line for all those in the cell, and so is narrower than they would give wherever soft and stiff ones both take part. A cross-section is for direct capture by many phonons alone, into one final structure, and is the coefficient over √(3kT/m), with the density-of-states mass. It leaves out capture through excited or hydrogen-like states, other vibrations, Auger capture and light, so a real one can be far larger. The carrier is taken to be in its band, though many oxides trap holes by themselves. A host's atom between the sites, with an empty site beside it, has sometimes just swung aside by about 1 Å, with its bonds whole. A small v is a vacancy.", "notes_with_values_in_HSE06_unless_they_name_another_method": ["In this host HSE06 traps a hole with no defect, about 0.11 eV from its band's edge. So a defect binds one only by as much as its level is deeper than that.", "Some of these results are doubtful; see the notes after them."], "band_gap_eV": {"HSE06": 5.72, "DD-r²SCAN": 6.58, "HISS": 6.58, "r²SCAN": 4.59}, "level_above_valence_band_eV": {"HSE06": 2.03, "DD-r²SCAN": 2.57, "HISS": 2.72, "r²SCAN": 1.3}, "distance_between_the_minima_u½Å": {"HSE06": 2.79, "DD-r²SCAN": 2.84, "HISS": 2.87, "r²SCAN": 2.7}, "longest_move_of_an_atom_Å": {"HSE06": 0.12, "DD-r²SCAN": 0.12, "HISS": 0.12, "r²SCAN": 0.11}, "part_of_each_relaxation_energy_from_ions_beyond_the_cell_eV": 0.28, "states": [{"charge": 1, "net_spin_μB": 1, "structure_in_HSE06": "One N lies on a 3-fold site of O, with 1 Li at 2.11 Å, 3 Hf at 2.14 to 2.23 Å and 3 O at 2.61 to 2.67 Å. One Li lies between the sites, with 4 O at 1.81 to 2.27 Å, 1 N at 2.11 Å and 3 Hf at 2.46 to 2.75 Å. Those two atoms are 2.11 Å apart.", "relaxation_energy_eV": {"HSE06": 1.15, "DD-r²SCAN": 1.2, "HISS": 1.27, "r²SCAN": 1.03}, "phonon_energy_meV": {"HSE06": 30, "DD-r²SCAN": 31, "HISS": 31, "r²SCAN": 30}, "Huang_Rhys_factor": {"HSE06": 32.0, "DD-r²SCAN": 34.0, "HISS": 35.0, "r²SCAN": 29.0}}, {"charge": 0, "net_spin_μB": 0, "structure_in_HSE06": "One N lies on a 3-fold site of O, with 3 Hf at 2.02 to 2.11 Å and 1 Li at 2.11 Å. One Li lies between the sites, with 3 O at 1.79 to 2.04 Å, 1 N at 2.11 Å and 3 Hf at 2.42 to 2.77 Å. Those two atoms are 2.11 Å apart.", "relaxation_energy_eV": {"HSE06": 1.17, "DD-r²SCAN": 1.21, "HISS": 1.26, "r²SCAN": 1.09}, "phonon_energy_meV": {"HSE06": 32, "DD-r²SCAN": 32, "HISS": 32, "r²SCAN": 31}, "Huang_Rhys_factor": {"HSE06": 31.0, "DD-r²SCAN": 32.0, "HISS": 33.0, "r²SCAN": 29.0}}], "electron_capture": {"reaction": "N_O–Li_i(+1) + e⁻ → N_O–Li_i(0)", "centre": "attractive", "energy_released_eV": {"HSE06": 3.69, "DD-r²SCAN": 4.01, "HISS": 3.86, "r²SCAN": 3.29}, "barrier_on_the_curves_eV": {"HSE06": 1.51, "DD-r²SCAN": 1.82, "HISS": 1.49, "r²SCAN": 1.21}, "Marcus's_barrier_eV": {"HSE06": 1.38, "DD-r²SCAN": 1.63, "HISS": 1.34, "r²SCAN": 1.17}, "emitted_light_eV": {"HSE06": 2.53, "DD-r²SCAN": 2.8, "HISS": 2.6, "r²SCAN": 2.2}, "its_width_at_0_K_eV": {"HSE06": 0.52, "DD-r²SCAN": 0.53, "HISS": 0.54, "r²SCAN": 0.51}, "absorbed_light_that_frees_the_carrier_eV": {"HSE06": 4.84, "DD-r²SCAN": 5.21, "HISS": 5.12, "r²SCAN": 4.32}, "doubts_on_the_cross_section": "In HSE06 the capture releases over three times its relaxation energy, where one vibration gives far too little, and other routes usually take over. The coupling along the line is very weak, as it is where symmetry forbids it, so other vibrations, or a band just past the edge, may carry the capture. An attractive centre often captures much faster through its hydrogen-like states.", "direct_multiphonon_cross_section_at_300_K_cm²": {"HSE06": "under 1e-24", "DD-r²SCAN": "under 1e-24", "HISS": "under 1e-24", "r²SCAN": "under 1e-24"}, "in_HSE06": {"coupling_eV_per_u½Å": 0.0005, "coupling_taken_at": "N_O–Li_i(0)", "Sommerfeld_factor_at_300_K": 10.0}}, "hole_capture": {"reaction": "N_O–Li_i(0) + h⁺ → N_O–Li_i(+1)", "centre": "neutral", "energy_released_eV": {"HSE06": 2.03, "DD-r²SCAN": 2.57, "HISS": 2.72, "r²SCAN": 1.3}, "barrier_rests_on_an_extended_curve_in": "DD-r²SCAN and r²SCAN", "barrier_on_the_curves_eV": {"HSE06": 0.18, "DD-r²SCAN": 0.42, "HISS": 0.44, "r²SCAN": 0.02}, "Marcus's_barrier_eV": {"HSE06": 0.16, "DD-r²SCAN": 0.38, "HISS": 0.42, "r²SCAN": 0.01}, "emitted_light_eV": {"HSE06": 0.88, "DD-r²SCAN": 1.37, "HISS": 1.45, "r²SCAN": 0.27}, "its_width_at_0_K_eV": {"HSE06": 0.52, "DD-r²SCAN": 0.54, "HISS": 0.55}, "absorbed_light_that_frees_the_carrier_eV": {"HSE06": 3.19, "DD-r²SCAN": 3.78, "HISS": 3.97, "r²SCAN": 2.39}, "direct_multiphonon_cross_section_at_300_K_cm²": {"HSE06": 1.9e-16, "DD-r²SCAN": 9.3e-19, "HISS": 5.3e-19, "r²SCAN": 1e-14}, "its_range_among_the_hybrids_in_decades": 2.6, "in_HSE06": {"coupling_eV_per_u½Å": 0.023, "coupling_taken_at": "N_O–Li_i(+1)", "Sommerfeld_factor_at_300_K": 1.0, "coefficient_at_300_K_cm³_per_s": 1.3e-09, "cross_section_cm²": {"150 K": 9.6e-17, "450 K": 3.8e-16}, "its_activation_energy_near_300_K_eV": 0.04}}, "agreement_between_methods": {"the_level_lies": {"in the gap's lower half": "HSE06, DD-r²SCAN, HISS and r²SCAN"}, "the_lower_barrier_on_the_curves_is": {"the hole's": "HSE06, DD-r²SCAN, HISS and r²SCAN"}, "the_electron's_capture_is": {"inverted": "HSE06, DD-r²SCAN, HISS and r²SCAN"}, "the_hole's_capture_is": {"inverted": "HSE06, DD-r²SCAN, HISS and r²SCAN"}, "range_of_λ_among_the_hybrids_as_percent_of_its_mean": 8}, "atoms_in_HSE06": {"orbital_that_takes_the_carrier": "By Löwdin's projections at x = 0.5 and one k-point, which can make like atoms differ, it has 64% on N1 (mostly p) and 7% on Hf1 (mostly d), and 1% on the half of the atoms that is furthest from the defect.", "bonds_and_near_distances_that_change_most_Å_from_+1_to_0": ["O10–Hf1 2.199 → 2.329", "Hf1–N1 2.142 → 2.020", "Hf3–N1 2.225 → 2.107", "Hf2–N1 2.147 → 2.057", "Hf2–O9 2.233 → 2.323", "O4–Li1 2.268 → 2.347"], "columns": "atom | place at x = 0, in Å from the defect's middle | move to x = 1, in Å | moments at x = 0 and 1, in μB | Bader charges likewise", "nearest_atoms": ["N1 | -0.24 0.23 -1.00 | -0.03 0.00 -0.03 | 0.72 0.00 | -1.31 -1.76", "Li1 | 0.24 -0.23 1.00 | -0.03 0.01 -0.02 | 0.01 0.00 | 0.87 0.86", "O1 | -0.76 1.16 1.58 | 0.01 0.00 0.00 | 0.00 0.00 | -1.41 -1.41", "O2 | -0.16 -1.37 2.43 | 0.00 0.00 -0.01 | 0.00 0.00 | -1.41 -1.42", "O3 | 2.03 0.61 0.60 | 0.00 0.02 0.00 | 0.01 0.00 | -1.44 -1.44", "Hf1 | -1.52 1.83 -0.36 | 0.08 -0.08 -0.03 | 0.04 0.00 | 2.73 2.68", "Hf2 | 1.59 -0.89 -0.95 | -0.10 0.06 -0.03 | 0.03 0.00 | 2.69 2.66", "Hf3 | -1.02 -0.38 -3.00 | 0.01 0.03 0.08 | 0.03 0.00 | 2.75 2.71", "O4 | 0.26 -2.22 -0.08 | 0.03 -0.08 -0.02 | 0.04 0.00 | -1.37 -1.38", "Hf4 | -2.02 -0.36 2.30 | 0.00 0.00 -0.01 | 0.00 0.00 | 2.75 2.75", "O5 | -2.60 0.76 -2.00 | -0.06 0.00 -0.01 | 0.01 0.00 | -1.41 -1.41", "O6 | 0.73 -1.50 -2.76 | 0.00 0.01 -0.03 | 0.00 0.00 | -1.36 -1.36", "Hf5 | 1.00 2.28 1.82 | 0.00 0.01 0.00 | 0.00 0.00 | 2.75 2.75", "O7 | 1.64 0.77 3.19 | 0.00 -0.01 0.00 | 0.00 0.00 | -1.42 -1.42", "O8 | 0.25 2.84 -0.10 | -0.01 0.07 0.05 | 0.03 0.00 | -1.35 -1.36", "O9 | 2.60 -1.87 0.78 | -0.01 0.01 0.01 | 0.00 0.00 | -1.41 -1.42", "O10 | -2.56 3.35 0.83 | -0.01 0.02 0.00 | 0.00 0.00 | -1.41 -1.41"]}, "curves_in_HSE06": {"columns": "x | Q in u½Å | the cell's energy in eV above its own minimum, of N_O–Li_i(+1) | of N_O–Li_i(0). Brackets mark a point that the curve leaves out, as one charge's electrons are changing their state there or before it, and a dash one that wasn't obtained.", "points": ["-1.77 | -4.93 | 2.601 | 6.163", "-1.29 | -3.61 | 1.399 | 4.338", "-0.84 | -2.36 | 0.598 | 2.867", "-0.40 | -1.13 | 0.138 | 1.702", "0.00 | 0.00 | 0.000 | 0.883", "0.25 | 0.70 | 0.054 | 0.504", "0.50 | 1.39 | 0.215 | 0.227", "0.75 | 2.09 | 0.487 | 0.058", "1.00 | 2.79 | 0.868 | 0.000", "1.39 | 3.88 | 1.680 | 0.147", "1.78 | 4.98 | (2.628) | 0.611", "2.18 | 6.07 | – | 1.412", "2.57 | 7.18 | – | 2.615"]}, "repeats": {"HSE06_in_96_sites_at_one_k_point": {"level_above_valence_band_eV": 2.02, "distance_u½Å": 2.78, "relaxation_energies_eV": [1.15, 1.16], "barriers_eV": {"electron": 1.51, "hole": 0.18}, "sum_of_that_cell's_own_two_relaxation_energies_at_those_structures_eV": {"HSE06 in our DFT code": 1.662, "HSE06 in VASP 6.6.1, at 600 eV": 1.673, "the RPA on HSE06's orbitals, in our DFT code, for which one k-point is rough, above all in a narrow gap": 1.648}}, "HSE06_in_288_sites_at_one_k_point": {"level_above_valence_band_eV": 2.03, "distance_u½Å": 2.91, "relaxation_energies_eV": [1.15, 1.17], "barriers_eV": {"electron": 1.5, "hole": 0.19}, "cross_sections_at_300_K_cm²": {"electron": "under 1e-24", "hole": 1.9e-16}}}, "host_crystal": {"primitive_cell_Å": ["5.1136 0.0000 -0.0068", "0.0000 5.1816 0.0000", "-0.8647 0.0000 5.2237"], "supercell_matrix": [[-1, 2, -1], [1, 2, 1], [2, -1, -1]], "nearest_image_Å": 12.4, "means_over_directions_in_r²SCAN": {"optical_permittivity": 4.55, "static_permittivity": 17.6, "mean_longitudinal_optical_phonon_meV": 83}, "masses_of_one_band_and_valley_in_HSE06": {"electron": {"density_of_states": 1.6, "harmonic_mean": 1.3}, "hole": {"density_of_states": 3.1, "harmonic_mean": 2.7}}}, "notes_on_the_results": {"notes_with_values_in_HSE06_unless_they_name_another_method": ["N_O–Li_i(+1) is never the lowest charge (a negative U), by at least 0.02 eV: +2 and 0 are equal at 1.45 eV from the valence band's edge, though their lowest states and its own aren't all on one kind of site.", "This N_O–Li_i(0) lies 0.60 eV above the lowest that was found at that charge, which lies on site 1 of O's 2 kinds (4 Hf at a mean 2.20 Å in the crystal). The level between the two charges' lowest states, which needs a change of site, is at 1.43 eV from the valence band's edge."]}, "run_times": ["HSE06 relaxation and search for lower electronic states in our DFT code, 4 runs (145 atoms): 30 to 44 s each on one H100.", "HSE06 in our DFT code: both charges' relaxations, the points of both curves, and the searches for lower electronic states, 3 runs (97 to 289 atoms): 170 to 901 s each on one H100.", "HSE06 relaxation of the perfect supercell, and band edges in the primitive cell, in our DFT code, 3 runs (96 to 288 atoms): 12 to 42 s each on one H200.", "HSE06 electron–phonon couplings with the band edges in our DFT code, 2 runs (145 to 289 atoms): 177 to 774 s each on one H100.", "DD-r²SCAN in our DFT code: both charges' relaxations, the points of both curves, and the searches for lower electronic states (145 atoms): 303 s on one H100.", "DD-r²SCAN relaxation of the perfect supercell, and band edges in the primitive cell, in our DFT code (144 atoms): 17 s on one H200.", "HISS in our DFT code: both charges' relaxations, the points of both curves, and the searches for lower electronic states (145 atoms): 310 s on one H100.", "HISS relaxation of the perfect supercell, and band edges in the primitive cell, in our DFT code (144 atoms): 49 s on one H200.", "r²SCAN in our DFT code: both charges' relaxations, the points of both curves, and the searches for lower electronic states (145 atoms): 1,006 s on 32 vCPUs (Intel Xeon 6975P-C).", "r²SCAN relaxation of the perfect supercell, and band edges in the primitive cell, in our DFT code (144 atoms): 20 s on 32 vCPUs (AMD EPYC).", "two points in the RPA on HSE06's orbitals in our DFT code, in the small cell, 2 runs (97 atoms): 319 to 2,182 s each on one H100."]}